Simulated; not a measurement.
{"material": "amorphous TiO₂", "defect": "Re in place of Ti", "method": "These results are calculated by density functional theory, in the hybrid HSE06 unless a key names another functional. The film is modelled by 6 periodic cells, with no surface, which were chosen from 8 for a low energy and a wide gap. First the learned potential PET-MAD-S 1.6 quenched them from the melt at about 50 K/ps, with springs to keep hot anions from pairing. r²SCAN then aged each by keeping whichever of over 100 local disturbances lowered it, and r²SCAN+rVV10 relaxed it to zero stress. Plain r²SCAN then relaxed its atoms once more. Each site is a random Ti atom of a cell. The film only relaxes about the defect, and isn't melted or annealed with it, so an impurity that was there during growth may be bonded otherwise. Our plane-wave PAW DFT code relaxed each charge at fixed volume and spin, first in r²SCAN (500 eV) from distorted starts and from the neighbouring charges' structures, and then in HSE06 (450 eV) from the best of those, at Γ. Spin–orbit coupling and zero-point motion are left out. Charged cells have Kumagai and Oba's correction, and vertical levels that of Gake et al., both in our own code, with the film's dielectric constants from perturbation theory in r²SCAN, at Γ in one to three of its cells.", "known_error": "In our tests, mostly on vacancies, H and main-group guests in oxides and nitrides, a site's thermodynamic level in HSE06 moved by 0.05 eV in VASP at the same structures (root mean square), by 0.2 in a cell four times as large, and by 0.2 with 60% more starts, which moved a mean of six sites by 0.1. Most hardly moved, and a few by 1 eV or more. Those starts moved HSE06's vertical levels by 0.4 eV, and formation energies in both HSE06 and r²SCAN by 0.2, apart from two sites in Si₃N₄. Where we compared them, HSE06's gaps of such cells lay from about 1.5 eV under measured ones (SiO₂ and AlN) to about 1 over (Nb₂O₅), so whether a level near an edge is in a real film's gap isn't settled.", "check_against_measurements": "In HSE06, eleven vertical levels in amorphous oxides were 0.9 eV from measured absorption, photoemission and detrapping energies (root mean square), which misses our bar of 0.6, though an absorption also has the attraction that these leave out. The error in a change was 1.2 eV, against 2.1 for predicting none. HSE06's thermodynamic levels in two silicate glasses failed against redox potentials in melts: under 80% of pairs were in order, and changes were worse than predicting none. A melt compensates each charge and these cells don't, and the errors follow the defect's charge, by about 1 eV for each unit.", "definitions": "A level is the Fermi level at which two relaxed charges are equal in energy, whatever barrier lies between them. A vertical level keeps the atoms of its first charge, and has no attraction between electron and hole. Each method's edges are its own highest filled and lowest empty levels of the same cell with nothing added. They can be tail states, and they and the film's own traps can lie on the miscoordinated atoms that a fast quench leaves. U is the level at which a charge gains an electron less that at which it loses one. It is given only at sites where every carrier is on or beside the defect, and the spin on the Re changes in both steps with no bond between anions made or broken, so its mean needn't be the difference of the mean levels. A carrier counts as spread if under about half of it lies in a sphere of 15 atoms' volume. So small a cell can't hold a shallow, hydrogen-like state. A state with no unpaired electron is spin-restricted. Each method has its own state of each charge, which is the lowest that it found, except that one with a spread carrier has to be 0.7 eV lower to count, and one with a carrier trapped elsewhere 0.5 eV. Charges that weren't tried can be lower, as the film itself can trap further carriers. A bond is any contact within 0.45 Å of the covalent radii's sum that no third atom bridges at over 80°. Formation energies have the Fermi level at the method's own valence edge, and exchange atoms with hcp Re and ω-Ti. They leave out what the glass itself gained, where undoing the defect shows a gain. If the Re held all the change, its formal valence would be the charge plus 4. An atom's spin or share is that in its Voronoi cell.", "charges_tried": ["+3", "+2", "+1", "0", "−1"], "site": "2 of 6", "place_angstrom": [10.0, 9.93, 3.7], "bonds_of_the_Ti_that_was_there_in_r2scan": "O at 1.91, O at 1.92, O at 1.93, O at 1.97, O at 2.05, O at 2.08 Å", "the_host_cells_atoms_by_number_of_bonds_in_r2scan": {"O": {"2": 16, "3": 46, "4": 10}, "Ti": {"5": 8, "6": 26, "7": 2}}, "structure_before_relaxing_made_from_the_r2scan_host": {"lattice_angstrom": [[10.793, -0.065, -0.27], [-0.067, 10.968, -0.284], [-0.276, -0.288, 10.715]], "positions_angstrom": {"O1": [7.68, 6.9, 1.8], "O2": [7.91, 8.21, 5.47], "O3": [10.62, 1.47, -0.19], "O4": [2.48, 8.18, 9.56], "O5": [7.06, 0.1, 5.81], "O6": [9.34, 9.24, 10.44], "O7": [0.48, 2.34, 2.52], "O8": [8.64, 2.74, 4.87], "O9": [9.69, 10.28, 5.7], "O10": [10.11, 0.92, 4.14], "O11": [2.57, 9.88, 7.36], "O12": [8.84, 8.46, 7.78], "O13": [8.07, 4.98, 10.7], "O14": [4.33, 8.24, 6.93], "O15": [4.32, 9.82, 9.29], "O16": [4.97, 2.05, 4.67], "O17": [9.86, 8.01, 3.84], "O18": [8.25, 10.81, 8.24], "O19": [2.88, 0.3, 4.16], "O20": [3.62, 3.24, 7.32], "O21": [2.43, 6.11, 8.13], "O22": [8.29, 9.58, 2.93], "O23": [10.29, 6.23, 5.7], "O24": [3.7, 8.66, 4.06], "O25": [3.19, 6.56, 1.28], "O26": [7.42, 1.4, 3.32], "O27": [0.3, 3.58, 5.52], "O28": [8.16, 3.48, 1.76], "O29": [2.38, 2.29, 10.95], "O30": [8.43, 4.74, 6.47], "O31": [6.6, 2.62, 6.76], "O32": [1.12, 6.57, 0.01], "O33": [5.7, 4.17, 8.3], "O34": [7.05, 7.51, 9.61], "O35": [1.03, 5.68, 3.93], "O36": [1.36, 1.11, 6.26], "O37": [6.39, 9.19, 7.71], "O38": [5.96, 7.65, 3.84], "O39": [5.81, 10.2, 2.46], "O40": [5.01, 2.38, 9.98], "O41": [9.69, 2.17, 7.36], "O42": [9.18, 0.67, 1.75], "O43": [7.97, 2.4, 9.58], "O44": [7.0, 10.34, -0.1], "O45": [4.77, 6.48, 9.31], "O46": [5.75, 0.61, 8.55], "O47": [2.72, 3.16, 4.46], "O48": [0.59, 8.34, 7.14], "O49": [8.39, 5.83, 3.86], "O50": [1.73, 4.38, 1.92], "O51": [5.93, 4.85, 0.42], "O52": [4.22, 0.58, 0.74], "O53": [0.42, 10.17, 2.49], "O54": [2.4, 7.18, 5.72], "O55": [1.58, -0.3, 0.36], "O56": [0.13, 0.1, 8.54], "O57": [4.55, 3.57, 2.22], "O58": [5.46, 7.79, 1.02], "O59": [10.3, 5.99, 1.4], "O60": [1.02, 9.45, 4.84], "O61": [9.71, 6.04, 8.53], "O62": [3.93, 5.65, 4.1], "O63": [3.25, 9.34, 1.69], "O64": [4.84, 5.87, 6.65], "O65": [3.21, 4.57, 9.9], "O66": [4.19, 0.79, 6.79], "O67": [9.92, 4.03, 3.16], "O68": [1.45, 7.81, 3.03], "O69": [10.62, 3.69, 10.07], "O70": [6.11, 4.32, 4.86], "O71": [7.11, 6.44, 7.26], "O72": [6.73, 1.64, 0.95], "Ti73": [6.8, 1.71, 5.08], "Ti74": [9.37, 1.26, 8.88], "Ti75": [3.12, 1.49, 5.43], "Ti76": [2.88, 6.72, -0.52], "Ti77": [1.0, 2.9, 0.78], "Ti78": [0.69, 7.38, 4.84], "Ti79": [9.46, 4.66, 4.98], "Ti80": [4.55, 10.14, 7.52], "Ti81": [5.34, 11.38, 10.14], "Ti82": [0.75, 10.3, 6.89], "Ti83": [3.88, 4.9, 8.06], "Ti84": [4.17, 7.09, 5.09], "Ti85": [7.85, 7.73, 3.62], "Ti86": [5.73, 7.37, 8.01], "Ti87": [4.15, 3.65, 0.41], "Ti88": [9.19, 2.19, 3.0], "Ti89": [4.51, 3.84, 3.96], "Ti90": [1.5, 6.31, 1.97], "Ti91": [8.02, 9.75, 6.44], "Ti92": [6.54, 4.63, 6.6], "Ti93": [3.15, 10.07, -0.01], "Ti94": [9.02, 6.75, 7.08], "Ti95": [10.62, 10.78, 0.53], "Ti96": [1.13, 3.84, 3.64], "Ti97": [7.22, 3.37, 0.14], "Ti98": [9.9, 5.3, 10.18], "Ti99": [4.94, 8.68, 2.54], "Ti100": [7.38, 0.04, 2.01], "Ti101": [5.18, 2.3, 7.91], "Ti102": [2.29, 7.95, 7.55], "Ti103": [6.54, 6.63, 0.21], "Ti104": [10.45, 1.89, 5.76], "Ti105": [2.18, 9.62, 3.31], "Ti106": [7.88, 9.18, 9.34], "Ti107": [8.73, 5.3, 2.02], "Re108": [10.0, 9.93, 3.7]}}, "gap_in_hse06_ev": 4.27, "gap_in_r2scan_ev": 3.01, "levels": [{"charges": "+3/+2", "above_valence_edge_in_hse06_ev": 2.06, "below_conduction_edge_in_hse06_ev": 2.21, "above_valence_edge_in_r2scan_ev": 1.52}, {"charges": "+2/+1", "above_valence_edge_in_hse06_ev": 2.64, "below_conduction_edge_in_hse06_ev": 1.63, "above_valence_edge_in_r2scan_ev": 2.01}, {"charges": "+1/0", "above_valence_edge_in_hse06_ev": 3.03, "below_conduction_edge_in_hse06_ev": 1.24, "above_valence_edge_in_r2scan_ev": 2.37}, {"charges": "0/−1", "above_valence_edge_in_hse06_ev": 3.64, "below_conduction_edge_in_hse06_ev": 0.64, "above_valence_edge_in_r2scan_ev": 3.33, "notes_on_hse06": ["Here a carrier lies mainly on the film's atoms beyond the defect's first neighbours at charge −1, in a trap that the film has anyway or that the defect made."]}], "vertical_levels": [{"from_charge": "+3", "to_charge": "+2", "above_valence_edge_in_hse06_ev": 2.91, "below_conduction_edge_in_hse06_ev": 1.36}, {"from_charge": "+2", "to_charge": "+3", "above_valence_edge_in_hse06_ev": 1.14, "below_conduction_edge_in_hse06_ev": 3.13}, {"from_charge": "+2", "to_charge": "+1", "above_valence_edge_in_hse06_ev": 3.72, "below_conduction_edge_in_hse06_ev": 0.55}, {"from_charge": "+1", "to_charge": "+2", "above_valence_edge_in_hse06_ev": 1.6, "below_conduction_edge_in_hse06_ev": 2.68}, {"from_charge": "0", "to_charge": "+1", "above_valence_edge_in_hse06_ev": 2.0, "below_conduction_edge_in_hse06_ev": 2.27}], "u_by_charge_in_hse06_ev": {"+2": 0.58, "+1": 0.39}, "states_in_hse06": [{"charge": "+3", "unpaired_electrons": 0, "lowest_of_the_charges_tried_at_fermi_levels": "below 2.06 eV", "formation_energy_in_r2scan_ev": 0.12, "correction_included_in_hse06_ev": 0.63, "bonds_of_the_added_Re": "O at 1.74, O at 1.82, O at 1.88, O at 1.89, O at 1.89, O at 1.96 Å", "unpaired_electrons_tried_in_either_method": [0], "starts": {"HSE06": 1, "r²SCAN": 6}, "largest_force_ev_per_angstrom": 0.018, "relaxed_positions_of_atoms_that_moved_over_0.15_angstrom": {"O22": [8.47, 9.69, 3.14], "O38": [5.92, 7.51, 3.86], "O39": [6.04, 10.06, 2.42], "O44": [7.01, 10.46, -0.2], "O53": [0.29, 10.16, 2.59], "O55": [1.58, -0.34, 0.54], "Ti78": [0.76, 7.25, 4.86], "Ti85": [7.76, 7.5, 3.71], "Ti91": [7.87, 9.7, 6.48], "Ti100": [7.32, 0.27, 1.88], "Ti105": [2.36, 9.5, 3.33]}}, {"charge": "+2", "unpaired_electrons": 1, "carriers": "on or beside the defect", "lowest_of_the_charges_tried_at_fermi_levels": "above 2.06 eV and below 2.64 eV", "formation_energy_in_r2scan_ev": 1.65, "correction_included_in_hse06_ev": 0.34, "bonds_of_the_added_Re": "O at 1.75, O at 1.90, O at 1.90, O at 1.96, O at 1.97, O at 1.99 Å", "atoms_with_most_spin": [{"atom": "Re108", "spin": 0.69}], "unpaired_electrons_tried_in_either_method": [1], "starts": {"HSE06": 1, "r²SCAN": 6}, "largest_force_ev_per_angstrom": 0.02, "relaxed_positions_of_atoms_that_moved_over_0.15_angstrom": {"O22": [8.44, 9.61, 3.11], "O39": [6.0, 10.11, 2.42], "Ti85": [7.82, 7.53, 3.7], "Ti100": [7.31, 0.26, 1.88], "Ti105": [2.29, 9.52, 3.29]}}, {"charge": "+1", "unpaired_electrons": 2, "carriers": "on or beside the defect", "lowest_of_the_charges_tried_at_fermi_levels": "above 2.64 eV and below 3.03 eV", "formation_energy_in_r2scan_ev": 3.66, "correction_included_in_hse06_ev": 0.14, "bonds_of_the_added_Re": "O at 1.89, O at 1.91, O at 1.91, O at 1.95, O at 2.05, O at 2.08 Å", "atoms_with_most_spin": [{"atom": "Re108", "spin": 1.41}, {"atom": "O22", "spin": 0.1, "from_the_added_atom_angstrom": 1.9, "bonds": "Re at 1.91, Ti at 2.12, Ti at 2.16 Å"}], "other_minima": [{"uncorrected_energy_over_this_in_hse06_ev": 0.44, "unpaired_electrons": 0}], "unpaired_electrons_tried_in_either_method": [0, 2], "starts": {"HSE06": 2, "r²SCAN": 9}, "largest_force_ev_per_angstrom": 0.042}, {"charge": "0", "unpaired_electrons": 3, "carriers": "on or beside the defect", "lowest_of_the_charges_tried_at_fermi_levels": "above 3.03 eV and below 3.64 eV", "formation_energy_in_r2scan_ev": 6.02, "bonds_of_the_added_Re": "O at 1.96, O at 2.01, O at 2.01, O at 2.03, O at 2.04, O at 2.04 Å", "atoms_with_most_spin": [{"atom": "Re108", "spin": 2.14}, {"atom": "O22", "spin": 0.11, "from_the_added_atom_angstrom": 2.0, "bonds": "Ti at 2.01, Ti at 2.03, Re at 2.04 Å"}, {"atom": "O53", "spin": 0.1, "from_the_added_atom_angstrom": 2.0, "bonds": "Ti at 1.89, Re at 2.01, Ti at 2.03 Å"}, {"atom": "O17", "spin": 0.1, "from_the_added_atom_angstrom": 2.0, "bonds": "Ti at 1.89, Re at 1.96, Ti at 2.07 Å"}], "other_minima": [{"uncorrected_energy_over_this_in_hse06_ev": 0.57, "unpaired_electrons": 1}], "unpaired_electrons_tried_in_either_method": [1, 3], "starts": {"HSE06": 3, "r²SCAN": 10}, "largest_force_ev_per_angstrom": 0.031, "relaxed_positions_of_atoms_that_moved_over_0.15_angstrom": {"O48": [0.61, 8.4, 7.3]}}, {"charge": "−1", "unpaired_electrons": 2, "carriers": "some trapped elsewhere in the film", "lowest_of_the_charges_tried_at_fermi_levels": "above 3.64 eV", "formation_energy_in_r2scan_ev": 9.36, "correction_included_in_hse06_ev": -0.06, "bonds_of_the_added_Re": "O at 1.96, O at 2.00, O at 2.01, O at 2.03, O at 2.03, O at 2.03 Å", "atoms_with_most_spin": [{"atom": "Re108", "spin": 2.13}, {"atom": "Ti96", "spin": -0.73, "from_the_added_atom_angstrom": 5.1, "bonds": "O at 1.95, O at 1.97, O at 1.99, O at 2.03, O at 2.04, O at 2.10 Å"}, {"atom": "O22", "spin": 0.11, "from_the_added_atom_angstrom": 2.0, "bonds": "Ti at 2.02, Ti at 2.03, Re at 2.03 Å"}, {"atom": "O17", "spin": 0.1, "from_the_added_atom_angstrom": 2.0, "bonds": "Ti at 1.90, Re at 1.96, Ti at 2.05 Å"}], "other_minima": [{"uncorrected_energy_over_this_in_hse06_ev": 0.03, "unpaired_electrons": 4}, {"uncorrected_energy_over_this_in_hse06_ev": 0.67, "unpaired_electrons": 0, "carriers": "on or beside the defect"}], "unpaired_electrons_tried_in_either_method": [0, 2, 4], "starts": {"HSE06": 3, "r²SCAN": 11}, "largest_force_ev_per_angstrom": 0.025, "relaxed_positions_of_atoms_that_moved_over_0.15_angstrom": {"O48": [0.62, 8.42, 7.34], "Ti78": [0.67, 7.26, 4.74], "Ti84": [4.03, 7.06, 5.16]}}]}